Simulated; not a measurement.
{"formula": "Ag2Ga2TeSe3", "space_group": "C2", "property": "point defect", "of": {"defect": "F on Te's site"}, "method": {"name": "HSE06 supercell at one k-point, with the atoms held where r²SCAN+rVV10 left them after a search in PBEsol, and corrected for its size", "program": "VASP 6.6.1, with our DFT code for the band gap and the permittivities, and pydefect 0.10.1 for the correction", "known_error": "Twenty donors' levels were 0.13 eV from measured ones on average, but the eight deeper than 0.1 eV were 0.3 off and the worst 1.2."}, "notes": ["Charges from +1 to −1 were calculated, in a supercell of 48 atoms whose images lie 11.1 Å apart. There, at one mean-value k-point, away from Γ, VASP relaxed eight defect structures with PBEsol, and then, with r²SCAN+rVV10, the best at each charge that the defect held. A relaxation stops, often at its first step in the second functional, once it is predicted to gain under 4 meV more in the first or 8 meV in the second, and that gain is counted. One that runs out of steps may have up to 50 meV left. The size correction (after Kumagai and Oba) uses a static permittivity of 10.8 to 11.1 by axis.", "Only the nearest neighbours are listed, so longer bonds may be left out.", "The remaining notes are on the crystal's structure and ground state.", "r²SCAN+rVV10 puts Cu's and Ag's filled d levels too high, so such a compound's gap is typically 0.6 to 1.1 eV too narrow, and can close."], "values": {"host_band_gap_eV": 1.37, "stable_charges": [1, -1], "transition_levels": [{"charges": "+1/-1", "above_valence_band_eV": 1.08, "below_conduction_band_eV": 0.29}]}, "structure": {"cell": {"a": 12.629, "b": 6.01, "c": 6.144, "beta": 117.71}, "sites": [["Ag", "4c", 0.1343, 0, 0.8754], ["Ga", "4c", 0.1276, 0.4748, 0.3867], ["Te", "2a", 0, 0.7146, 0], ["Se", "2b", 0, 0.2561, 0.5], ["Se", "4c", 0.251, 0.2306, 0.286]], "relaxed_in": "r²SCAN+rVV10", "starting_structure": "a calculated one from the Materials Project"}, "ground_state": {"method": "r²SCAN+rVV10", "program": "our DFT code", "energy_above_hull_meV_per_atom": 12, "magnetic_order": "none"}, "notes_on_the_results": {"notes": ["VASP then ran HSE06 on three of the defect's structures and on the perfect cell, with the atoms held. Those are the states that were stable in r²SCAN or might become so, and the hybrid hasn't tested any other charge. The valence-band top is the perfect cell's highest level, moved by r²SCAN's step from its k-point to the true top, and the gap of 1.4 eV is HSE06's by our DFT code. These values leave out spin–orbit coupling, which narrows the ground state's gap by 0.07 eV.", "As the Fermi level rises through the gap, the defect's charge goes from +1 to −1. (+1/−1) lies 1.08 eV above the valence-band top and 0.29 eV below the conduction-band bottom. It takes more than one electron at once (negative U), and there the charge 0 lies 0.28 eV higher by a hydrogen-like estimate.", "Counting from the valence-band top, the study from r²SCAN+rVV10's energies, in the same gap, has (+1/−1) at 0.93 eV.", "At a charge of +1, it has 2 Ga at 2.00 Å, where Te had 2 Ga at 2.60 Å and 2 Ag at 2.76 Å (of which 2 Ag are now 3.95 Å away), and lies 1.0 Å off the site. At a charge of −1, it has 1 Ga at 1.82 Å and 1 Ag at 2.76 Å, where Te had 2 Ga at 2.60 Å and 2 Ag at 2.76 Å (of which 1 Ag is now 3.12 Å away and 1 Ga is now 2.98 Å away), and lies 1.1 Å off the site, and one Ag atom has moved 1.3 Å towards the defect's site."]}, "run_times": {"this_property": ["Our DFT code, r²SCAN single point, 2 runs (8 atoms): 11 s (48 k-points) and 19 s (200 k-points) on 4 vCPUs.", "Our DFT code, r²SCAN single point with band energies, 3 runs (8 atoms): from 8 s (120 k-points, bands at 5 k-points) to 81 s (120 k-points, bands at 194 k-points) on 4 vCPUs, summing to 1.7 min.", "Our DFT code, HSE06 single point with band energies (8 atoms, 75 k-points, bands at 2 k-points): 1.7 min on 16 vCPUs (AMD EPYC).", "Our DFT code, r²SCAN DFPT Γ-point phonons, permittivity and Born charges with their ground state (8 atoms, 120 k-points, 7×7×7 k-mesh for the density and further k-points of its own for the field's response): 2.9 min on 16 vCPUs (AMD EPYC).", "pydefect, finite-size charge corrections, 10 runs: 2 to 3 s each on 4 vCPUs, summing to 22 s.", "Its runs, timed or not, include those on the perfect crystal, and the semilocal search for the defect's structures."]}}